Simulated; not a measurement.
{"formula": "Co2V2O5(SeO3)2", "space_group": "P2_1/m", "property": "surface energy and band edges", "of": {"face": "(0 0 1)", "termination": "2 O, with Se at 0.56 Å beneath it as cut"}, "method": {"name": "r²SCAN+U (U = 2.3 eV on Co and 1 eV on V) on a slab, with HSE06 for the band edges that are marked so", "program": "dft", "known_error": "Magnets with a gap are untested, and on ten faces of other crystals ionisation energies were on average 0.8 eV too low in r²SCAN and 0.4 eV off in HSE06, and up to 1.7 and 1.1 too low. No slab in those tests had a U."}, "notes": ["The slab was started in the crystal's magnetic order, and no other was tried at the face.", "The moments are sizes, for each element's outermost atoms, however deep those lie. Each is within a sphere whose radius is about 0.4 of its atom's shortest bond, so a change in that bond at the face changes the value by that alone.", "The cut breaks 9.4 V–O (2.08 Å) bonds per nm², for the two new faces together.", "In the slab's middle, the orbitals that have a U started from the crystal's own filling. Near its faces they went on from a thinner slab's, which had started from that too. The free atoms were slightly shaken. The outer ions' other fillings weren't searched, and one may lie lower.", "The slab is bare and stoichiometric. A learned potential (PET-OMat) chose its cut and starting positions, from which r²SCAN+U relaxed it, with its middle held. A reconstruction may have been missed.", "The remaining notes are on the crystal's structure and ground state.", "In our tests on oxides, the gap in r²SCAN with a U missed measured ones by 0.5 eV on average, and was about as often too wide as too narrow.", "r²SCAN+U can choose the wrong magnetic order, or give one to a crystal that really has none."], "caution": "Some of these results are doubtful; see the notes after them.", "structure": {"cell": {"a": 4.795, "b": 8.866, "c": 10.635, "beta": 101.12}, "sites": [["Co", "4f", 0.042, 0.07, 0.3663], ["V", "4f", 0.4642, 0.5617, 0.1495], ["Se", "2e", 0.6112, 0.25, 0.5499], ["Se", "2e", 0.8607, 0.25, 0.1016], ["O", "2e", 0.3121, 0.25, 0.4328], ["O", "2e", 0.682, 0.25, 0.8511], ["O", "2e", 0.8296, 0.25, 0.2553], ["O", "4f", 0.2121, 0.5973, 0.496], ["O", "4f", 0.2335, 0.041, 0.2082], ["O", "4f", 0.2495, 0.0764, 0.7395], ["O", "4f", 0.3741, 0.6002, 0.9525]], "relaxed_in": "r²SCAN+U (U = 2.3 eV on Co and 1 eV on V)", "starting_structure": "a measured one from the Crystallography Open Database", "slab": {"atoms": 136, "thickness_A": 20.9, "surface_cell": {"a": 8.87, "b": 9.59, "gamma": 90.0}}}, "values": {"surface_energy_J_per_m2": 0.16, "ionisation_energy_eV": 6.1, "electron_affinity_eV": 4.11, "ionisation_energy_hse06_eV": 6.55, "electron_affinity_hse06_eV": 3.73, "gap_at_face_eV": 1.99, "tensile_surface_stress_averaged_over_directions_N_per_m": 1.1, "outer_atoms_move_out_from_slab_middle_A": {"O": -0.06}, "moment_within_spheres_of_topmost_atoms_μB": {"Co": 2.62}, "their_moment_within_spheres_in_the_crystal_μB": {"Co": 2.62}}, "ground_state": {"method": "r²SCAN+U", "program": "dft", "energy_above_hull_meV_per_atom": 0, "magnetic_order": "antiferromagnetic"}, "notes_on_the_results": {"notes": ["In HSE06 the crystal and the slab may have their open shells in different states, so its band edges are less sure."]}, "run_times": {"this_property": ["The learned potential PET-OMat, first guess at the structure, which DFT may not use (68 atoms): 11 s on 4 vCPUs (Intel Xeon).", "The learned potential PET-OMat, screening and relaxations of candidate slabs, 6 runs: from 8 s (at most 96 atoms) to 8.0 min (at most 200 atoms, 5 faces) on 16 vCPUs, summing to 23 min.", "r²SCAN+U relaxation in a fixed cell, 8 runs (spin-polarised): from 1.7 min (68 atoms, 4 k-points, cell with vacuum, 6 steps) to 21 min (136 atoms, 4 k-points, cell with vacuum, 8 steps) on 16 vCPUs (AMD EPYC), summing to 74 min.", "r²SCAN+U relaxation in a fixed cell (204 atoms, 4 k-points, spin-polarised, cell with vacuum, 7 steps): 10 min on 32 vCPUs (AMD EPYC).", "r²SCAN+U single point, 12 runs (spin-polarised): from 27 s (68 atoms, 3×3×3 k-mesh) to 9.1 min (204 atoms, 6 k-points, cell with vacuum) on 16 vCPUs (AMD EPYC), summing to 37 min.", "r²SCAN+U single point with band energies, 4 runs (spin-polarised): from 18 s (68 atoms, 8 k-points, bands at 1 k-point) to 32 min (204 atoms, 6 k-points, bands at 17 k-points, cell with vacuum) on 16 vCPUs, summing to 67 min.", "HSE06 single point with band energies (68 atoms, 6 k-points, bands at 3 k-points, spin-polarised): 2.4 min on 32 vCPUs (AMD EPYC).", "HSE06 single point, 3 runs (spin-polarised, cell with vacuum): from 2.9 h (68 atoms, 4 k-points) to 13 h (136 atoms, 2 k-points) on 32 vCPUs (Intel Xeon), summing to 25 h.", "HSE06 single point, with its SCF unconverged, 2 runs (136 atoms, 2 k-points, spin-polarised, cell with vacuum): 53 to 79 min each on 32 vCPUs (Intel Xeon).", "Together these used 942 vCPU-hours.", "These runs were for 3 cuts of its faces together."]}}